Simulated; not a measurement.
{"formula": "Fe3TeO8", "space_group": "P2", "property": "lattice thermal conductivity", "of": {"temperature_K": 300}, "method": {"name": "the phonons' Boltzmann equation with three-phonon, four-phonon and isotope scattering but none by spins, and wave-like tunnelling between branches, on forces from r²SCAN+U", "program": "The DFT code, phono3py 4.13 and FourPhonon 1.3, with our own scripts for the force constants", "known_error": "In our test of r²SCAN near 300 K on 44 crystals that are bonded in three dimensions, it lay typically 13% above single crystals' measured values and 50% above polycrystals', and one in ten was off by a factor of 2. None of those was a metal or a magnet, or held hydrogen."}, "notes": ["The conductivity is a mean over directions, for the perfect lattice as it is at 0 K, whether or not that survives to this temperature.", "The force constants were fitted to the forces in 142 randomly displaced supercells, without the long-range forces of Born charges, for which the crystal's gap in r²SCAN+U is too narrow.", "The forces are those of the ferrimagnetic state that was calculated, at 0 K. Heat that the spins carry is left out, and so is their scattering of phonons. That scattering would lower the lattice's part, above all where the spins are disordered. In our test at 300 K, MnF₂, MnO and MnTe, and NiO and Fe₂O₃ with a U, came out at 0.7 to 1.4 times their measured conductivities, but Cr₂O₃ at 3.4 times.", "The strongest bonds set the cubic forces' share, which says little of a loosely held atom.", "The carriers' medians are weighted by the heat that each mode carries, and that of the free path needn't be the product of the other two. These medians follow whichever modes still carry the heat, so more scattering can raise them.", "Branches are counted from the lowest at each wavevector.", "The phonons' mesh has 729 wavevectors, and a listed mode's share of the heat is that of all its equivalent wavevectors together. The modes nearest Γ also stand for the longer waves that the mesh misses, so their shares, and those of the lowest frequencies, depend on the mesh.", "Tunnelling between branches is in the conductivity, and is left out of the shares of the heat and of the medians.", "The crystal is taken as perfectly ordered, and any mixing of its elements on one kind of site, as in a solid solution, would usually lower the conductivity, and greatly if their masses differ widely.", "An element's sites are numbered in the order in which the structure lists them.", "The heat capacity and the diffusivity too are the vibrations' alone.", "Wavevectors q are in the reciprocal axes of the conventional cell.", "The values leave out spin–orbit coupling.", "The remaining notes are on the crystal's structure and ground state.", "In our tests on oxides, the gap in r²SCAN with a U missed measured ones by 0.5 eV on average, and was about as often too wide as too narrow.", "r²SCAN+U can choose the wrong magnetic order, or give one to a crystal that really has none."], "values": {"conductivity_W_per_m_K": 11, "conductivity_by_axis_W_per_m_K": {"a": 11, "b": 9.2, "c": 13}, "isotopically_pure_conductivity_W_per_m_K": 11, "conductivity_in_100_nm_grains_W_per_m_K": 6.9, "conductivity_by_axis_within_one_100_nm_grain_W_per_m_K": {"a": 6.6, "b": 5.7, "c": 8.5}, "frequency_below_which_heat_is_carried_in_100_nm_grains_cm-1": {"50%": 105, "90%": 259}, "percent_of_heat_by_the_lowest_three_branches_in_100_nm_grains": 75, "lattice_thermal_diffusivity_mm2_per_s": 3.8, "isochoric_heat_capacity_MJ_per_m3_K": 2.97, "heat_carriers": {"median_free_path_nm": 51, "median_speed_km_per_s": 3.7, "median_lifetime_ps": 11, "percent_of_heat_capacity_that_carries_half_the_heat": 0.86}, "frequency_below_which_heat_is_carried_cm-1": {"50%": 80, "90%": 207}, "percent_of_heat_by_frequency_cm-1": {"0 to 50": 22, "50 to 100": 40, "100 to 150": 21, "150 to 200": 6, "200 to 250": 4, "250 to 300": 2, "over 300": 4}, "percent_of_heat_by_branch": {"1": 26, "2": 28, "3": 29, "4": 2, "5": 2, "6": 1, "7 to 36": 11}, "modes_that_carry_the_most_heat": [{"branch": 3, "at": "q = (1/9, 0, 0)", "equivalent_wavevectors": 2, "frequency_cm-1": 55, "speed_km_per_s": 6.7, "lifetime_ps": 51, "percent_of_heat": 4.0}, {"branch": 3, "at": "q = (0, 0, 1/9)", "equivalent_wavevectors": 2, "frequency_cm-1": 58, "speed_km_per_s": 7.5, "lifetime_ps": 40, "percent_of_heat": 3.5}, {"branch": 3, "at": "q = (0, 1/9, 0)", "equivalent_wavevectors": 2, "frequency_cm-1": 47, "speed_km_per_s": 6.9, "lifetime_ps": 50, "percent_of_heat": 3.1}, {"branch": 1, "at": "q = (1/9, 1/9, 0)", "equivalent_wavevectors": 4, "frequency_cm-1": 33, "speed_km_per_s": 3.2, "lifetime_ps": 87, "percent_of_heat": 2.5}, {"branch": 2, "at": "q = (0, 1/9, 1/9)", "equivalent_wavevectors": 4, "frequency_cm-1": 42, "speed_km_per_s": 4.0, "lifetime_ps": 56, "percent_of_heat": 2.3}, {"branch": 3, "at": "q = (0, 1/9, 1/9)", "equivalent_wavevectors": 4, "frequency_cm-1": 70, "speed_km_per_s": 6.8, "lifetime_ps": 18, "percent_of_heat": 2.2}, {"branch": 2, "at": "q = (0, 0, 1/9)", "equivalent_wavevectors": 2, "frequency_cm-1": 32, "speed_km_per_s": 4.2, "lifetime_ps": 60, "percent_of_heat": 1.7}, {"branch": 2, "at": "q = (1/9, 0, 0)", "equivalent_wavevectors": 2, "frequency_cm-1": 36, "speed_km_per_s": 4.3, "lifetime_ps": 46, "percent_of_heat": 1.5}], "heat_capacity_weighted_anharmonic_linewidth_percent_of_frequency": 1.3, "cubic_forces_at_classical_thermal_displacements_percent_of_harmonic": 14, "four_phonon_percent_of_heat_carrying_phonons_scattering": 2, "tunnelling_percent_of_conductivity": 3}, "structure": {"cell": {"a": 4.554, "b": 5.546, "c": 4.953, "beta": 90.86}, "sites": [["Fe", "1a", 0, 0, 0], ["Fe", "1b", 0, 0.3188, 0.5], ["Fe", "1c", 0.5, 0.4798, 0], ["Te", "1d", 0.5, 0.8096, 0.5], ["O", "2e", 0.2098, 0.275, 0.8165], ["O", "2e", 0.247, 0.0443, 0.334], ["O", "2e", 0.2741, 0.7759, 0.8206], ["O", "2e", 0.269, 0.5507, 0.3315]], "relaxed_in": "r²SCAN+U (U = 2.5 eV on Fe)", "starting_structure": "a calculated one from the Alexandria database"}, "ground_state": {"method": "r²SCAN+U", "program": "dft", "energy_above_hull_meV_per_atom": 71, "magnetic_order": "ferrimagnetic"}, "notes_on_the_results": {"notes": ["The conductivity would be 2% higher without four-phonon scattering, and unchanged in the relaxation-time approximation.", "Our own correction for the longest sound waves, which phono3py's mesh samples poorly, gives 14% of the conductivity.", "The grains' walls are taken to scatter every phonon. The conductivity in grains includes 0.35 W/(m K) of tunnelling, which was calculated again with the walls' scattering added to the modes' widths. The values by axis within one grain include tunnelling.", "Tunnelling isn't calculated again for the mean values without four-phonon scattering and with one isotope of each element, but is held at 0.34 W/(m K).", "By the fitted force constants, the lowest optical mode at Γ is 169 cm⁻¹, moving the atoms mostly along a, with 71% of its kinetic energy on Fe (45% on Fe3 and 14% on Fe2) and 21% on Te; and the lowest mode of the waves that double the cell, at q = (0, 1/2, 0), is 75 cm⁻¹, with 49% of its kinetic energy on Te, 27% on O (11% on O3) and 24% on Fe (13% on Fe1). A mode can be low because its atoms are heavy, so these shares needn't show which atom is held most loosely.", "A separate calculation of its harmonic spectrum, by frozen waves, found no imaginary mode at its own wavevectors."]}, "run_times": {"this_property": ["Drawing of randomly displaced supercells: 2 s on 4 vCPUs (AMD EPYC).", "r²SCAN+U single point, 146 runs (spin-polarised): from 23 s (36 atoms, 50 k-points) to 4.1 min (60 atoms, 48 k-points) on 16 vCPUs, summing to 2.7 h.", "phono3py and FourPhonon, phonon Boltzmann transport with three-phonon scattering and randomly sampled four-phonon processes, after a fit of force constants to given forces (12 atoms, 729 three-phonon q-points): 7.3 min on 16 vCPUs (AMD EPYC).", "Together these used 45 vCPU-hours."]}}